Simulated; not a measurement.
{"molecule": "Zr(NEtMe)", "what": "The cross section and rate for the ionisation of (ethylmethylamido)zirconium by electrons, with its polarisability, in the gas", "formula": "C3H8NZr", "ligands": {"NEtMe": "ethylmethylamido"}, "about": "Each species is calculated as one molecule in vacuum, in its lowest form found. Molecules are chosen to fill series, and some have never been made.", "series": ["The ions of M(NEtMe), in the gas", "The ions of ZrX, in the gas", "The ions of ZrClₙ(NEtMe), in the gas", "The ions of Zr(NEtMe)ₙ, in the gas"], "method": {"structure": "The lowest form found of the neutral, a doublet, from starts that the learned potential OrbMol-v2 proposed. It was relaxed in ωB97X-D3(BJ), in PySCF.", "cross_section": "The binary-encounter-Bethe (BEB) model of Kim and Rudd (Phys. Rev. A 50, 3954), a formula with no fitted constant, on the binding and kinetic energies of Hartree–Fock orbitals from PySCF 2.15.1. Those are in def2-TZVP. The level with the largest share (86%) of the orbital that ωB97X-D3(BJ)'s ion lacks is moved to ωB97M-V's vertical ionisation energy, as is any that lies above that, and the others keep Hartree–Fock's energies, which are often too deep. The rates depend strongly on those levels, so they're rougher than the peak. It's the total over all the ions that a collision gives, but leaves out excitation followed by autoionisation. Orbitals of like energies are listed together. Atoms beyond Ne have that basis uncontracted, and SBKJC core potentials, after Huo and Kim (Chem. Phys. Lett. 319, 576). Ionisation from those cores is left out.", "on_G₀W₀'s_levels": "The same sum, on ωB97X-D3(BJ)'s orbitals in that basis, with their binding energies from PySCF's G₀W₀ (density-fitted, by analytic continuation), and with no level moved. Each estimates a band of the photoelectron spectrum, without spin–orbit coupling, though beyond about 20 eV a real band often breaks up into satellites. Levels that DFT puts deeper than 40 eV only keep DFT's energies, and are marked so. A level's make-up is Löwdin's, in the free atoms' orbitals. Each spin has levels of its own, which only roughly stand for the ion's multiplets.", "dipole_and_polarisability": "ωB97M-V without its VV10 term, in PySCF, with all electrons in x2c-TZVPPall and diffuse functions. The polarisability is the electronic part alone, from the dipole in small static fields."}, "checks_against_measurements": ["On 1 measured peak cross section of a transition metal's compound, BEB on Hartree–Fock's levels is off by 0.30 Å² (2.0%), but that is too few to judge. BEB on G₀W₀'s levels is off by 9.7%.", "The rates, and the cross sections away from the peak, aren't checked.", "On 23 measured first photoelectron bands of transition metals' compounds (mostly closed shells), G₀W₀ is off by a mean of 0.25 eV (2.6%) and at most 0.7 eV, which passes the limit of 5% that was set beforehand. Their deeper levels aren't checked.", "On 16 measured polarisabilities (of hydrides, halides, three metallocenes and OsO4), ωB97M-V is off by a mean of 0.31 Å³ (3.6%), which passes the limit of 6% that was set beforehand, as do its trends. It had no case like this one, so this counts as unchecked."], "doubts": ["Some of these results are doubtful; see the notes after them."], "vertical_ionisation_energy_eV": {"ωB97M-V": 5.79, "PBE0-D3(BJ)": 5.54, "r²SCAN-D4": 5.5, "B2GP-PLYP-D3(BJ)": 5.65, "CCSD(T)": 5.89}, "Hartree–Fock_orbitals_[binding_eV,kinetic_eV,electrons]": [[5.3, 7.3, 1, "moved to the ionisation energy"], [6.5, 16.4, 1], [8.8, 39.3, 1], [9.7, 38.8, 1], [10.1, 41.2, 1], [12.5, 41.3, 2], [13.6, 32.2, 2], [14.2, 31.1, 2], [15.1, 28.4, 2], [15.4, 32.2, 2], [16.3, 30.3, 2], [17.3, 29.1, 2], [17.8, 26.9, 2], [21.8, 38.0, 2], [24.8, 37.5, 2], [27.6, 37.4, 2], [32.2, 46.6, 2], [39.8, 41.8, 2], [41.0, 40.3, 1], [42.0, 40.6, 3], [68.5, 27.7, 2], [306.2, 436.0, 6], [422.9, 601.9, 2]], "BEB_cross_section_Å²": {"8 eV": 1.6, "10 eV": 3.02, "12 eV": 4.37, "15 eV": 6.13, "20 eV": 9.23, "30 eV": 13.2, "50 eV": 16.0, "70 eV": 16.3, "100 eV": 15.4, "200 eV": 11.9, "500 eV": 6.87, "1000 eV": 4.14}, "its_peak": {"eV": 64, "Å²": 16.3}, "BEB_rate_coefficient_for_Maxwellian_electrons_m³_per_s": {"kT = 2 eV": {"value": 3.6e-15, "with_the_methods'_highest_and_lowest_ionisation_energies": [3.4e-15, 4.2e-15]}, "kT = 3 eV": {"value": 1.4e-14, "with_the_methods'_highest_and_lowest_ionisation_energies": [1.3e-14, 1.5e-14]}, "kT = 5 eV": {"value": 4.8e-14, "with_the_methods'_highest_and_lowest_ionisation_energies": [4.7e-14, 5.1e-14]}, "kT = 10 eV": {"value": 1.6e-13, "with_the_methods'_highest_and_lowest_ionisation_energies": [1.6e-13, 1.7e-13]}}, "on_G₀W₀'s_levels": {"G₀W₀_levels_[binding_eV,kinetic_eV,electrons,make-up]": [[5.7, 10.7, 1, "87% Zr 5s"], [6.2, 13.5, 1, "81% Zr 5s"], [6.6, 38.2, 1, "97% Zr 4d"], [9.0, 41.2, 2, "61% N 2p"], [11.4, 42.5, 2, "35% N 2p, 26% C 2p"], [12.8, 32.7, 2, "49% C 2p, 39% H 1s"], [13.3, 31.8, 2, "58% C 2p, 32% H 1s"], [14.1, 29.3, 2, "62% C 2p, 34% H 1s"], [14.3, 32.4, 2, "55% C 2p, 25% H 1s"], [15.1, 31.2, 2, "55% C 2p, 21% H 1s"], [15.9, 30.2, 2, "52% C 2p, 21% N 2p"], [16.3, 27.2, 2, "54% C 2p, 23% H 1s"], [19.4, 38.9, 2, "32% H 1s, 27% C 2p"], [21.9, 38.6, 2, "37% C 2s, 30% H 1s"], [24.1, 38.5, 2, "53% C 2s, 26% H 1s"], [27.4, 47.3, 2, "38% N 2s, 29% C 2s"], [36.2, 41.4, 2, "100% Zr 4p"], [37.2, 40.7, 4, "97% Zr 4p"], [60.5, 27.9, 2, "98% Zr 4s", "DFT's"], [280.2, 435.5, 6, "99% C 1s", "DFT's"], [392.0, 601.4, 2, "100% N 1s", "DFT's"]], "BEB_cross_section_Å²": {"8 eV": 1.99, "10 eV": 3.76, "12 eV": 5.31, "15 eV": 7.52, "20 eV": 11.2, "30 eV": 15.7, "50 eV": 18.7, "70 eV": 18.8, "100 eV": 17.7, "200 eV": 13.5, "500 eV": 7.71, "1000 eV": 4.63}, "its_peak": {"eV": 61, "Å²": 18.9}, "BEB_rate_coefficient_for_Maxwellian_electrons_m³_per_s": {"kT = 2 eV": 4.4e-15, "kT = 3 eV": 1.7e-14, "kT = 5 eV": 5.8e-14, "kT = 10 eV": 1.9e-13}, "agreement": "Its first level, at 5.65 eV, is 2% below ωB97M-V's vertical ionisation energy without its spin–orbit shift. Its peak is 16% above that on Hartree–Fock's levels, and its rate at kT = 3 eV is 23% above theirs."}, "in_ωB97M-V": {"dipole_moment_D": 1.74, "mean_polarisability_Å³": 24.4}, "atoms_in_ωB97X-D3(BJ)_Å": "Zr 0.000 0.000 0.000; C -2.544 2.646 -1.667; C -2.132 2.070 -0.313; N -1.837 0.641 -0.338; C -2.967 -0.236 -0.587; H -1.757 2.467 -2.416; H -3.477 2.194 -2.036; H -2.709 3.732 -1.587; H -2.917 2.267 0.443; H -1.227 2.597 0.044; H -2.650 -1.289 -0.509; H -3.769 -0.071 0.157; H -3.392 -0.093 -1.596", "notes_on_the_results": {"doubts": ["The methods disagree on the spin of Zr(NEtMe): the quartet is lower in PBE0-D3(BJ) and r²SCAN-D4, by up to 0.09 eV. The relaxed Zr(NEtMe) is taken as the doublet in every method."]}, "run_times": ["ωB97X-D3(BJ) relaxations of a neutral species, with its vibrations, and its single points in four functionals and with spin–orbit coupling, and its ions at that structure, its Hartree–Fock orbitals and its dipole in small fields, in PySCF (13 atoms): 1,454 s on 8 vCPUs (Intel Xeon).", "ωB97X-D3(BJ) single points of a neutral and its cation, with the neutral's Hartree–Fock orbitals and G0W0 levels, in PySCF (13 atoms): 164 s on 4 vCPUs (Intel Xeon)."]}